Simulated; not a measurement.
{"formula": "Ba2Mg4InSn3", "space_group": "P-4m2", "property": "optical response and colour of a metal", "method": {"name": "r²SCAN", "program": "dft", "known_error": "In our tests on 21 metals, its reflectance near 633 nm missed the measured one by 4 percentage points in the median, but by 19 to 28 in copper, TiN and AuAl₂, and in an earlier test by 38 in VN."}, "notes": ["The spectrum is that of independent particles, without local fields or spin–orbit coupling. The free electrons' damping isn't calculated, but taken as 0.1 eV. The transitions between bands are smeared by 0.1 eV, and their lifetimes, which would smooth peaks and dips, are left out.", "A reflectance is a flat surface's at normal incidence, and the colour is that of its mirror reflection in daylight. They and ε are means over polarisations. The film is free-standing and has that mean ε, and the sunlight is AM1.5G. The sphere is far smaller than the wavelength, and a value for a range is a mean over photon energy. The dip is the lowest clear local minimum from 390 to 750 nm, and its place is only rough.", "The lowest plasmon is taken as the first energy at which ε₁ rises through zero with an ε₂ under 2, or under 5 if that zero is sharp. The strongest peak of energy loss can lie far higher. Over 8 eV ε₁ often grazes zero, so the plasmon can be many eV wide, and another zero could have counted. Its energy hasn't been tested against measurement."], "values": {"unscreened_plasma_energy_of_free_electrons_eV": 3.63, "least_unscreened_plasma_energy_over_polarisations_eV": 0.83, "polarisation_of_plasmon_and_onset": "across c", "lowest_plasmon_eV": 11.26, "interband_onset_eV": null, "reflectance_percent": {"450 nm": 53, "550 nm": 50, "633 nm": 41, "650 nm": 40}, "permittivity_at_633_nm": {"ε1": 10, "ε2": 14}, "dip_in_reflectance": {"wavelength_nm": 680, "reflectance_percent": 40}, "interband_ε2": {"0.5 eV": 15, "0.75 eV": 11, "1 eV": 12, "1.25 eV": 12, "1.5 eV": 13, "2 eV": 15, "3 eV": 18, "5 eV": 4.3}, "colour_CIELAB": {"L*": 75, "a*": -4, "b*": -6, "C*": 7}, "sunlight_absorbed_by_an_opaque_piece_percent": 49, "daylight_through_a_10_nm_film_percent": 23, "width_of_hyperbolic_range_eV": 0.55, "absorption_of_a_small_sphere_in_water_um2_per_um3": {"400 to 700 nm": 11, "700 to 1350 nm": 7.8}, "mean_interband_ε2_from_800_to_2500_nm": 12}, "structure": {"cell": {"a": 4.866, "c": 12.349}, "sites": [["Ba", "2g", 0, 0.5, 0.249], ["Mg", "1a", 0, 0, 0], ["Mg", "1b", 0.5, 0.5, 0], ["Mg", "2g", 0, 0.5, 0.6356], ["In", "1c", 0.5, 0.5, 0.5], ["Sn", "1d", 0, 0, 0.5], ["Sn", "2g", 0, 0.5, 0.8652]], "relaxed_in": "r²SCAN", "starting_structure": "a calculated one from the Alexandria database"}, "ground_state": {"method": "r²SCAN", "program": "dft", "energy_above_hull_meV_per_atom": 1, "magnetic_order": "none"}, "notes_on_the_results": {"notes": ["The free electrons' plasma energy is 3.63 eV (4.4 across c and 0.8 along c). The plasmon is given for light polarised across c, where the crystal conducts best. That polarisation's ε₁ first rises through zero at 1.48 eV, but with an ε₂ of 11 that is too damped to count as a plasmon. The lowest zero that is sharp, or has little loss, is the plasmon at 11.26 eV.", "Up to 8 eV, the mean ε₂ of the transitions between bands has a local peak of 21 at 2.8 eV. For light polarised across c, the ε₂ of the transitions between bands is already over 1 at 0.3 eV, the lowest energy that is looked at, so no onset is given. A clear window, in which it stays under 1 just above the plasmon, is looked for only where the plasmon lies under 5 eV.", "At 633 nm, by axis, ε is 7.9 + 9.9i across c and 15 + 23i along c. Depending on the polarisation, it reflects 36% across c and 51% along c, a contrast of 15 points.", "Between 0.5 and 5 eV, a small sphere of it in water absorbs with its most prominent peak at 1.68 eV, where its cross-section for each volume is 10 μm² per μm³ and ε is 2.4 + 9.7i for the polarisation that absorbs most. By 5 eV that cross-section has risen further, to 115. The sphere's plasmon needs ε₁ near −3.5 and a small ε₂.", "From 0.3 eV, the lowest energy that is looked at, to 0.85 eV the crystal is hyperbolic: ε₁ is negative for one polarisation and positive for another, and in both larger in size than ε₂. The loss matters least at 0.70 eV, where ε is −30 + 19i across c and 15 + 9.1i along c. Its upper end is set by the negative ε₁, and just beyond it ε is −14 + 14i across c."]}, "run_times": {"this_property": ["r²SCAN single point with independent-particle optics (10 atoms, 196 k-points, 90 empty bands, k·p interpolation between the k-points): 38 min on 4 vCPUs (AMD EPYC)."]}}